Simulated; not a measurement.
{"formula": "Rh2IrIn3", "space_group": "Cmmm", "property": "orbital make-up of the electronic states", "method": {"name": "r²SCAN, with Löwdin's projections of the states", "program": "our DFT code", "known_error": "In our tests on 61 crystals, our DFT code and VASP agreed within 0.05 eV on a centre and 1 point on a share nine times in ten, but another choice of orbitals often changes a share by 10 to 60% of itself, and typically moves a centre by 0.1 eV, or by 0.3 for an early metal's d and 0.7 for a metal's p."}, "notes": ["Our DFT code projects the states on free atoms' orbitals, made orthogonal by Löwdin's method, and our own script averages over energy, so counts and shares are approximate.", "A shell's centre is the mean energy of the middle 80% of its filled states, over all its element's atoms, and its marks are the means around their 10% and 90% points. Its count includes its share of the bonds, so a formally empty shell has one too.", "Energies are from the Fermi level, and states are counted down to −12 eV, or −17 for In 5s and In 5p. A shell may have gaps between its marks, so its centre is a mean and needn't be a level. Weight in a distant band can pull a mark far out, and the centre too.", "Densities of states are of both spins, and are converged to about 5%, except beside narrow peaks and in dips. Those at the Fermi level are averaged over about 0.1 eV, so beside a steep edge they take in its tail.", "The rest of the states lies in shells that aren't named, such as most elements' outer s, or in no orbital, as between the atoms. Most metals' empty p shells aren't projected on, so their neighbours' counts and shares take in part of that weight.", "These states are calculated without spin–orbit coupling, which would split In 5p and Ir 5d."], "structure": {"cell": {"a": 4.56, "b": 13.679, "c": 6.367}, "sites": [["Rh", "2a", 0, 0, 0], ["Rh", "2d", 0, 0, 0.5], ["Rh", "4i", 0, 0.3332, 0], ["Ir", "4j", 0, 0.333, 0.5], ["In", "4l", 0, 0.5, 0.2486], ["In", "8n", 0, 0.1659, 0.2476]], "relaxed_in": "r²SCAN", "starting_structure": "a calculated one from the Alexandria database"}, "values": {"filled_shells": {"Rh 4d": {"electrons_per_atom": 8.5, "centre_eV": -2.61, "lower_mark_eV": -4.6, "upper_mark_eV": -1.3}, "Ir 5d": {"electrons_per_atom": 8.2, "centre_eV": -2.89, "lower_mark_eV": -5.1, "upper_mark_eV": -1.4}, "In 5s": {"electrons_per_atom": 0.9, "centre_eV": -7.23, "lower_mark_eV": -9.6, "upper_mark_eV": -4.7}, "In 5p": {"electrons_per_atom": 2.0, "centre_eV": -4.51, "lower_mark_eV": -8.3, "upper_mark_eV": -1.7}}, "states_at_the_fermi_level_per_eV_per_atom": 0.55, "mean_states_per_eV_per_atom_in_ranges_from_the_fermi_level": {"−1.5 to 0 eV": 0.4, "−0.3 to 0 eV": 0.33, "0 to 0.3 eV": 0.64, "0 to 1.5 eV": 0.45}, "shares_at_the_fermi_level_percent": {"Rh 4d": 51, "Ir 5d": 22, "In 5p": 18, "In 5s": 2, "the rest": 7}, "states_at_the_fermi_level_per_eV_per_atom_of_its_element": {"Rh 4d": 0.84, "Ir 5d": 0.73, "In 5s": 0.021, "In 5p": 0.2}}, "ground_state": {"method": "r²SCAN", "program": "our DFT code", "energy_above_hull_meV_per_atom": 33, "magnetic_order": "none"}, "notes_on_the_results": {"notes": ["Within 1.5 eV of the Fermi level the density of states, per eV and atom and averaged over about 0.1 eV, is highest (1.47) at the lower end of that range. Within 1.5 eV of the Fermi level it is lowest (0.19) at −0.40 eV."]}, "run_times": {"this_property": ["Our DFT code, r²SCAN single point with density of states (12 atoms, 384 k-points, 2,475-point k-mesh for the density of states): 51 s on 16 vCPUs (AMD EPYC)."]}}